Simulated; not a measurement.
{"formula": "AgAsSe2", "space_group": "R-3m", "property": "an insulator's quasiparticle gap, as photoemission measures it", "method": {"name": "G₀W₀, starting from the crystal as relaxed in r²SCAN", "program": "dft", "settings": {"start": "HSE06"}, "as_run": ["G₀W₀ from HSE06, by the DFT code, on the structure that r²SCAN relaxed in the DFT code, with the screening's full dependence on frequency and without spin–orbit coupling or phonons."], "by_quantity": ["band gap, least direct gap: G₀W₀ from HSE06"], "in_general": "One step of many-body perturbation theory corrects a starting functional's band edges for screened exchange and correlation. Excitons, phonons and spin–orbit coupling, which usually lower absorption edges, are left out. Started from r²SCAN it averaged 0.1 eV above 24 simple solids' measured gaps, and started from HSE06 0.3, scattering by 0.2. Those tests extrapolated the basis, where this calculation takes the DFT code's correction for it, and their errors needn't hold where compact d or f levels form a band edge. The DFT code calculates the quasiparticle levels. Our own scripts extrapolate them in k-points, apply the DFT code's correction for the incomplete basis, interpolate the corrections onto the crystal's denser bands, and for heavy atoms may estimate spin–orbit coupling from its effect in r²SCAN."}, "notes": ["G₀W₀ from HSE06, by the DFT code, on the structure that r²SCAN relaxed in the DFT code, with the screening's full dependence on frequency and without spin–orbit coupling or phonons."], "caution": "Some of these results are doubtful; see the notes after them.", "values": {"band_gap_by_G₀W₀_from_HSE06_in_eV": 0.41, "least_direct_gap_by_G₀W₀_from_HSE06_in_eV": 1.19, "excess_of_the_least_direct_gap_over_the_band_gap_by_G₀W₀_from_HSE06_in_eV": 0.79}, "structure": {"cell": {"a": 3.892, "c": 19.619}, "sites": [["Ag", "3a", 0, 0, 0], ["As", "3b", 0, 0, 0.5], ["Se", "6c", 0, 0, 0.2454]], "relaxed_in": "r²SCAN", "starting_structure": "a measured one from the Crystallography Open Database"}, "notes_on_the_results": {"notes": ["Band gap by G₀W₀: 0.41 eV, indirect, from a point near k = (0.21, 0.21, 0) to the zone-boundary point k = (0, 0, 1.5). The least direct gap is 1.19 eV, at a point near k = (0, 0.18, 0.19). In r²SCAN the conduction-band bottom is at a point near k = (0, 0.18, 0.35), where G₀W₀'s band is too near its own bottom to tell which is lower. Here k is in the reciprocal axes of the conventional cell.", "In HSE06, G₀W₀'s two edge states lie 0.38 eV apart. With bare exact exchange in place of HSE06's exchange and correlation they would lie 4.6 eV apart, so screening takes back 4.2 eV. The quasiparticles' weights Z are 0.78 at the top and 0.79 at the bottom.", "Convergence: 196 k-points, with the screening and the empty bands cut off at 100 eV, give an unconverged 0.21 eV between the final edge states. Extrapolating the mesh, from 64 and 196 points, changes that by −0.02 eV. The DFT code's own correction for the incomplete basis, taken from two further runs on that finer mesh, one without it and one with it and with the program's own choice of bands and screening cutoff, changes those states' separation by +0.21 eV. An edge lies between the mesh's points, where the correction is interpolated. The numerical error is about ±0.25 eV, mostly from the basis. That error's share from the basis isn't measured for this crystal, but is taken as 40% of the correction, and at least 0.25 eV.", "The compact d levels of Ag converge very slowly with the basis in GW, so where they form a band edge, the gap rests on the DFT code's correction for that basis, and may be off by a few tenths of an eV. Spin–orbit coupling changes r²SCAN's gap by under 0.02 eV."], "on_the_method": {"caveats": ["The compact d levels of Ag converge very slowly with the basis in GW, so where they form a band edge, the gap rests on the DFT code's correction for that basis, and may be off by a few tenths of an eV.", "An edge lies between the mesh's points, where the correction is interpolated. The numerical error is about ±0.25 eV, mostly from the basis. That error's share from the basis isn't measured for this crystal, but is taken as 40% of the correction, and at least 0.25 eV."], "uncertainty_of_the_calculation": {"band gap": "0.25 eV"}}}, "run_times": {"this_calculation": ["G₀W₀@HSE06 quasiparticle energies with their ground state (4 atoms, 64 k-points, 228 bands, 100 eV screening cutoff): 3.5 min on 4 vCPUs (Intel Xeon).", "G₀W₀@HSE06 quasiparticle energies with their ground state (4 atoms, 196 k-points, 228 bands, 100 eV screening cutoff): 6.0 min on 16 vCPUs (AMD EPYC).", "G₀W₀@HSE06 quasiparticle energies without the basis correction, with their ground state (4 atoms, 196 k-points, 228 bands, 100 eV screening cutoff): 23 s on 16 vCPUs (Intel Xeon).", "G₀W₀@HSE06 quasiparticle energies with the basis correction, with their ground state (4 atoms, 196 k-points, 163 bands, 100 eV screening cutoff): 24 s on 16 vCPUs (Intel Xeon).", "r²SCAN single point with band energies, 2 runs (4 atoms, 256 k-points): 3 s (bands at 5 k-points) and 6 s (bands at 34 k-points) on 4 vCPUs.", "r²SCAN+SOC single point with band energies (4 atoms, 196 k-points, with a search for the band edges over many further k-points): 48 s on 16 vCPUs (Intel Xeon).", "Together these used 2.3 vCPU-hours."]}}